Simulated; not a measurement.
{"formula": "Mo3CoB3", "space_group": "Cmcm", "property": "surface energy and work function", "of": {"face": "(0 0 1)", "terminations": ["Co, with MoB at 1.12 Å beneath it as cut", "MoB, with MoB at 1.56 Å and MoB at 3.12 Å beneath it as cut"]}, "method": {"name": "r²SCAN on a slab", "program": "dft", "known_error": "In our r²SCAN tests, work functions were 0.2 eV too low on average and up to 0.7 (37 faces of 16 crystals), and five elements' mean surface energies within 21% of measurement; compounds' are untested."}, "notes": ["The slab has no spin, so any moment that Co would take up at the face is left out.", "The surface stress is rough: in our test on one face of a metal, it went from 0.8 to 1.9 N/m with the mesh and the thickness.", "The cut breaks 30.1 Mo–Co (2.64 to 2.68 Å), 15.1 Co–B (2.05 Å), 15.1 Mo–B (2.49 Å) and 15.1 Mo–Mo (2.86 Å) bonds per nm², for the two new faces together.", "The slab's two sides differ, so its energy and stress are their means, and any pair of numbers is in the order of the terminations.", "The slab is bare and stoichiometric. A learned potential (PET-OMat) chose its cut and starting positions, from which r²SCAN relaxed it, with its middle held. A reconstruction may have been missed, and no other thickness was tried."], "structure": {"cell": {"a": 3.152, "b": 8.424, "c": 10.732}, "sites": [["Mo", "4c", 0, 0.0006, 0.25], ["Mo", "8f", 0, 0.2879, 0.107], ["Co", "4a", 0, 0, 0], ["B", "4c", 0, 0.7063, 0.25], ["B", "8f", 0, 0.4147, 0.6027]], "relaxed_in": "r²SCAN", "starting_structure": "a calculated one from the Materials Project", "slab": {"atoms": 14, "thickness_A": 10.7, "surface_cell": {"a": 3.15, "b": 4.5, "gamma": 69.5}}}, "values": {"mean_surface_energy_J_per_m2": 3.7, "work_function_eV": [4.52, 4.21], "mean_tensile_surface_stress_averaged_over_directions_N_per_m": 3.9, "outer_atoms_move_out_from_slab_middle_A": [{"Co": -0.09}, {"Mo": -0.1, "B": -0.09}]}, "ground_state": {"method": "r²SCAN", "program": "dft", "energy_above_hull_meV_per_atom": 0, "magnetic_order": "none"}, "notes_on_the_results": {"notes": ["Another cut of this face gives 3.72 J/m²."]}, "run_times": {"this_property": ["The learned potential PET-OMat, first guess at the structure, which DFT may not use (14 atoms): 11 s on 4 vCPUs (Intel Xeon).", "The learned potential PET-OMat, screening and relaxations of candidate slabs, 4 runs: from 27 s (at most 112 atoms, 1 face) to 3.5 min (at most 112 atoms, 13 faces) on 16 vCPUs, summing to 5.3 min.", "r²SCAN relaxation in a fixed cell, 4 runs (cell with vacuum): from 26 s (14 atoms, 144 k-points, 5 steps) to 2.8 min (98 atoms, 20 k-points, 7 steps) on 16 vCPUs (AMD EPYC), summing to 5.7 min.", "r²SCAN single point, 8 runs: from 21 s (14 atoms, 1,764 k-points) to 2.9 min (98 atoms, 42 k-points, cell with vacuum) on 16 vCPUs (AMD EPYC), summing to 7.7 min.", "Together these used 5.0 vCPU-hours.", "These runs were for 4 cuts of its faces together."]}}